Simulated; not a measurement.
{"formula": "UPu4S10", "space_group": "I4/m", "property": "Bader charges", "method": {"name": "r²SCAN, with Bader's analysis of the density", "program": "our DFT code", "known_error": "In our tests on over 100 crystals, our DFT code's and VASP's mean charges of an element differed by 0.01 e in the median, and by about 0.3 e at most, in perchlorates, where our DFT code's match a calculation with all the electrons."}, "notes": ["A Bader charge is not an oxidation state: in a salt it's usually smaller, and in an alloy it also counts how the atoms share the space.", "Our own script averages the atoms' charges, and gives any maximum of the density on a bond between two like atoms of a non-metal or metalloid to those atoms.", "Electrons between the atoms, as in an electride, count as an atom's unless the density has a maximum there.", "The values leave out spin–orbit coupling.", "The remaining notes are on the crystal's structure and ground state.", "A partly filled 5f shell has several states in r²SCAN, and a calculation can end in one that is up to 0.1 eV per atom above the lowest, with another gap and another ranking of the magnetic orders.", "The ground state's moments on uranium and plutonium are the spins alone, without the orbital moments that spin–orbit coupling brings. The real moments on uranium and plutonium, and their order, may be quite different, or they may vanish.", "r²SCAN puts the filled 5f levels of uranium and plutonium too high and the empty ones too low, which can close a gap, and then makes its magnetic order unreliable.", "r²SCAN can give a metal moments that are too large, or that the real one lacks, and can choose the wrong order."], "caution": "The crystal's structure or ground state is in some doubt; see the notes after the results.", "structure": {"cell": {"a": 10.283, "c": 6.428}, "sites": [["U", "2a", 0, 0, 0], ["Pu", "8h", 0.1994, 0.3993, 0], ["S", "4d", 0, 0.5, 0.25], ["S", "16i", 0.0982, 0.1979, 0.2491]], "relaxed_in": "r²SCAN", "starting_structure": "a calculated one from the Alexandria database"}, "values": {"mean_charges_e": {"U": 2.2, "Pu": 1.97, "S": -1.01}, "mean_basin_volumes_Å3": {"U": 18.5, "Pu": 18.6, "S": 24.7}}, "ground_state": {"method": "r²SCAN", "program": "our DFT code", "energy_above_hull_meV_per_atom": 18, "magnetic_order": "ferromagnetic", "kind_of_order_is_decided_in_this_method": false}, "notes_on_the_results": {"notes": ["The remaining notes are on the crystal's structure and ground state.", "The magnetic order is undecided, since a further order might lie lower by a rougher run, and the search that included it couldn't be completed.", "Spin–orbit coupling takes the ground state's density of states at the Fermi level from 0.60 to 0.88 per eV per atom. So large a change may come from a sharp peak, and is then unreliable."]}, "run_times": {"this_property": ["Our DFT code, r²SCAN single point, with its SCF unconverged, 2 runs (60 atoms, 64 k-points, spin-polarised): 64 to 71 min each on 16 vCPUs.", "Our DFT code, r²SCAN single point, out of memory (60 atoms, 64 k-points, spin-polarised): 3 s on 32 vCPUs (Intel Xeon).", "Our DFT code, r²SCAN single point with Bader charges (15 atoms, 256 k-points, spin-polarised): 2.4 min on 16 vCPUs (Intel Xeon).", "Together these used 37 vCPU-hours."]}}